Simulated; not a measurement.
{"material": "amorphous Zr₅₀La₂₉Hf₂₁ oxide", "family": "amorphous high-κ oxides", "design": {"base": "Zr", "second": "Hf", "second_percent": 21, "third": "La", "third_percent": 29, "fourth": null, "fourth_percent": 0, "nitrogen": 0}, "nominal_atomic_percent": {"Hf": 7.36, "La": 10.16, "O": 64.97, "Zr": 17.51}, "method": "One cell of this glass, which learned potentials quenched from the melt and DFT then relaxed. One cell's values scatter about the glass's. Springs kept the hot anions from pairing. So fast a quench leaves more disorder than a real glass has, and the composition may really crystallise or unmix. VASP then calculated the cells in r²SCAN+rVV10 at one k-point, without spin. A cell counts as relaxed if no force is over 0.15 eV/Å. A learned potential proposes how the ions follow a strain or a field, and directions in which it slides are pinned. That can leave one cell's modulus a fifth too high. The moduli are Voigt's averages, an upper bound. Neighbours are counted within 1.32 times the cation's usual distance to its three nearest anions, and their means are over the cations. The mean bond length averages each kind of bond's median. The formation energy is from the elements' crystals and molecules, whose runs had their own cutoff and k-meshes, with no correction. The electrons' responses are plain r²SCAN's. The spectrum is of independent electrons on a finer mesh, with the empty bands raised by HSE06's shift. Tauc's line is fitted where α is 30,000 to 200,000 per cm, and no gap is given where it ends well below the cells' lowest transitions. The index is at 633 nm, from ε∞ in a finite field, with that spectrum's dispersion.", "check_against_measurements": {"summary": "Against measurements on dense films and bulk glasses of oxides and oxynitrides, this method's mean error, and its root-mean-square error in a change, were: density 1% low and 5% (45 cases); Young's modulus 18% low and 21% (29 cases); index 1% high and 3% (34 cases); dielectric constant κ 3% low and 37% (76 cases); Tauc gap 13% low and 23% (31 cases, and 1 with no value). Over amorphous materials of all sorts, they were 1% high and 2% for 50 bond lengths, and 1% high and 13% for 53 coordination numbers. No formation energy or thermal conductivity was compared.", "properties": {"density": {"bar": "met", "least_change_taken_as_resolved": "12%"}, "Young's modulus": {"bar": "missed, with an error in a change of 21% (23% among films), against a bar of 11% and 64% for predicting no change", "least_change_taken_as_resolved": "26%"}, "refractive index": {"bar": "missed, with an error in a change of 4.1% among films, against a bar of 3.5% and 19% for predicting no change", "least_change_taken_as_resolved": "7%"}, "dielectric constant κ": {"bar": "missed, with an error in a change of 37% (45% among films), against a bar of 15% and 90% for predicting no change", "least_change_taken_as_resolved": "57%"}, "Tauc gap": {"bar": "missed, with an error in a change of 23%, against a bar of 9% and 39% for predicting no change", "least_change_taken_as_resolved": "26%"}, "mean bond length": {"bar": "missed, with an error in a change of 2.7% among films, against a bar of 2% and 22% for predicting no change", "least_change_taken_as_resolved": "4%"}, "mean coordination number": {"bar": "missed, with an error in a change of 13% (15% among films), against a bar of 10% and 69% for predicting no change", "least_change_taken_as_resolved": "17%"}}}, "known_limit": "In the comparison with measurements, five of nine films with much La or Zr had a calculated κ of 1.6 to 1.8 times the measured one, though two of LaLuO₃ had a third too little. So a rise in κ that comes from adding either may not be real.", "atoms_in_the_cell": {"Hf": 7, "La": 10, "O": 63, "Zr": 17}, "density_g_per_cm3": 6.721, "youngs_modulus_gpa": 117.759, "mean_coordination": 6.882, "mean_bond_length_angstrom": 2.27, "formation_energy_ev_per_atom": -3.737, "static_dielectric_constant": 24.994, "refractive_index": 2.154, "tauc_gap_ev": 5.1, "bulk_modulus_gpa": 131.117, "shear_modulus_gpa": 43.604, "electronic_dielectric_constant": 4.492, "hse06_gap_between_levels_at_gamma_ev": 4.896, "failures": [], "structure_from_the_learned_potential": {"cubic_cell_side_angstrom": 10.911, "positions_angstrom": {"Hf": [[1.076, 2.611, 7.945], [1.043, 2.862, 4.54], [9.289, 0.269, 9.77], [3.283, 3.912, 10.859], [0.887, 10.346, 7.517], [10.864, 6.078, 10.897], [2.874, 7.752, 5.373]], "La": [[3.142, 0.669, 10.233], [8.166, 7.967, 1.372], [3.924, 0.11, 6.147], [0.311, 2.764, 0.969], [10.41, 8.282, 4.49], [6.995, 9.309, 5.244], [4.492, 9.053, 2.044], [2.256, 7.436, 8.814], [6.001, 2.277, 8.241], [9.169, 0.466, 2.533]], "O": [[0.24, 0.692, 0.009], [2.266, 0.967, 7.769], [6.148, 8.174, 0.266], [9.03, 8.823, 6.333], [7.561, 3.231, 6.365], [6.268, 7.628, 2.998], [5.219, 0.917, 3.747], [4.057, 6.824, 1.56], [9.608, 6.15, 4.975], [9.672, 4.349, 10.784], [1.592, 5.036, 0.778], [8.907, 6.04, 7.38], [6.723, 8.705, 7.69], [2.654, 1.446, 4.288], [7.545, 5.091, 3.729], [1.732, 3.034, 9.777], [4.506, 2.664, 9.991], [8.473, 1.489, 0.286], [0.382, 5.842, 8.838], [0.326, 1.525, 3.142], [8.182, 1.205, 8.202], [0.327, 1.707, 6.084], [3.177, 9.471, 4.153], [7.272, 3.667, 9.74], [10.639, 1.094, 8.346], [10.245, 9.478, 8.608], [2.783, 2.297, 1.349], [1.073, 7.699, 0.121], [4.617, 7.912, 9.077], [10.079, 3.788, 5.174], [4.86, 0.12, 8.524], [1.662, 4.022, 6.494], [0.121, 9.721, 2.646], [4.407, 2.607, 6.442], [2.388, 10.291, 1.559], [4.041, 6.167, 4.249], [8.418, 9.362, 3.356], [7.845, 9.718, 9.616], [2.805, 3.932, 4.049], [9.105, 6.911, 10.037], [5.357, 3.758, 4.232], [3.798, 5.524, 9.814], [6.073, 2.55, 1.883], [0.641, 4.32, 3.033], [1.697, 7.158, 3.675], [2.429, 9.063, 7.035], [1.004, 7.011, 6.256], [1.756, 9.769, 9.505], [6.212, 0.594, 6.195], [0.758, 10.092, 5.382], [10.041, 3.64, 7.866], [8.415, 1.241, 4.765], [4.745, 8.52, 5.953], [9.918, 6.376, 1.913], [6.882, 7.028, 5.729], [4.146, 4.417, 1.843], [6.749, 6.238, 8.969], [9.529, 9.756, 0.565], [3.503, 6.324, 6.84], [6.685, 5.412, 1.027], [5.746, 5.03, 6.696], [4.907, 10.428, 0.227], [9.018, 3.21, 2.28]], "Zr": [[3.969, 4.441, 5.791], [5.46, 7.039, 7.268], [8.642, 8.257, 8.222], [9.251, 2.006, 6.653], [7.686, 5.281, 5.752], [8.61, 5.015, 9.162], [0.682, 9.64, 0.539], [5.458, 6.407, 10.551], [7.523, 3.256, 0.846], [1.659, 10.703, 3.536], [9.606, 4.88, 3.295], [5.819, 9.57, 9.52], [10.844, 5.412, 6.672], [4.146, 2.518, 2.888], [6.521, 2.0, 4.863], [5.648, 5.739, 2.91], [2.461, 5.613, 2.697]]}}, "structure_relaxed_by_dft": {"cubic_cell_side_angstrom": 10.869, "positions_angstrom": {"Hf": [[1.505, 2.587, 7.741], [1.005, 2.899, 4.458], [9.283, 0.306, 9.661], [3.372, 3.864, 10.856], [0.83, 10.294, 7.43], [10.836, 6.054, 10.866], [2.833, 7.721, 5.343]], "La": [[3.164, 0.674, 10.179], [8.166, 7.975, 1.286], [3.915, 0.022, 6.099], [0.362, 2.775, 0.9], [10.362, 8.219, 4.418], [6.992, 9.287, 5.214], [4.552, 9.176, 2.068], [2.246, 7.427, 8.786], [5.953, 2.369, 8.11], [9.173, 0.438, 2.455]], "O": [[0.21, 0.704, 10.862], [2.312, 0.762, 7.737], [6.115, 8.204, 0.266], [9.011, 8.783, 6.293], [7.512, 3.144, 6.204], [6.269, 7.698, 2.995], [5.181, 0.65, 3.61], [4.088, 6.809, 1.592], [9.494, 6.088, 4.937], [9.659, 4.324, 10.743], [1.631, 4.989, 0.748], [8.811, 6.102, 7.356], [6.7, 8.673, 7.624], [2.668, 1.449, 4.314], [7.385, 4.921, 3.758], [1.897, 2.95, 9.694], [4.751, 2.649, 10.201], [8.338, 1.436, 0.255], [0.364, 5.845, 8.807], [0.355, 1.524, 3.081], [8.159, 1.218, 8.133], [0.464, 1.771, 6.074], [3.119, 9.409, 4.118], [7.256, 3.651, 9.671], [10.678, 1.141, 8.269], [10.213, 9.445, 8.59], [2.781, 2.27, 1.374], [1.113, 7.642, 0.165], [4.594, 7.916, 9.04], [9.998, 3.71, 5.076], [4.908, 0.184, 8.46], [1.54, 4.177, 6.329], [0.145, 9.659, 2.602], [3.58, 2.891, 7.169], [2.411, 10.276, 1.522], [4.034, 6.117, 4.26], [8.406, 9.311, 3.308], [7.836, 9.687, 9.556], [2.753, 3.939, 4.026], [9.098, 6.902, 10.011], [5.112, 3.343, 4.63], [3.812, 5.492, 9.796], [6.257, 2.519, 2.315], [0.588, 4.332, 2.966], [1.678, 7.099, 3.662], [2.398, 9.018, 6.981], [0.939, 7.045, 6.221], [1.766, 9.703, 9.501], [6.085, 0.782, 6.058], [0.729, 10.084, 5.318], [9.877, 3.733, 7.789], [8.515, 1.115, 4.749], [4.712, 8.51, 5.92], [9.84, 6.36, 1.911], [6.754, 6.942, 5.643], [4.203, 4.348, 1.921], [6.724, 6.255, 8.94], [9.522, 9.716, 0.52], [3.462, 6.327, 6.837], [6.66, 5.397, 1.029], [5.67, 4.928, 6.747], [4.967, 10.48, 0.223], [8.967, 3.175, 2.202]], "Zr": [[3.793, 4.432, 5.883], [5.433, 6.998, 7.247], [8.613, 8.209, 8.186], [9.304, 2.048, 6.64], [7.603, 5.202, 5.759], [8.605, 4.982, 9.119], [0.714, 9.597, 0.494], [5.439, 6.422, 10.525], [7.432, 3.176, 0.836], [1.646, 10.681, 3.489], [9.505, 4.833, 3.256], [5.823, 9.574, 9.458], [10.747, 5.43, 6.649], [4.114, 2.421, 2.962], [6.655, 1.944, 4.552], [5.628, 5.857, 2.915], [2.471, 5.587, 2.668]]}}, "run_times": ["melt and quench on the learned potential PET-MAD-S 1.6 (with VASP's single points, to correct its pressure), 6 runs (97 to 103 atoms): 8,576 to 9,511 s each on 4 vCPUs (AMD EPYC).", "r²SCAN+rVV10 relaxation in VASP, 6 runs (97 to 103 atoms): 381 to 1,513 s each on 16 vCPUs (AMD EPYC, Intel Xeon).", "r²SCAN response to a field in VASP, 4 runs (97 to 103 atoms): 2,295 to 3,594 s each on 16 vCPUs (AMD EPYC).", "r²SCAN+rVV10 force constants in VASP, 4 runs (97 to 103 atoms): 618 to 905 s each on 16 vCPUs (AMD EPYC, Intel Xeon).", "r²SCAN+rVV10 elastic constants in VASP, 6 runs (97 to 103 atoms): 1,549 to 3,043 s each on 16 vCPUs (AMD EPYC, Intel Xeon).", "HSE06 levels in VASP, 4 runs (97 to 103 atoms): 376 to 631 s each on 16 vCPUs (AMD EPYC, Intel Xeon).", "r²SCAN optical spectrum in VASP, 4 runs (97 to 103 atoms): 767 to 1,223 s each on 16 vCPUs (AMD EPYC, Intel Xeon)."]}